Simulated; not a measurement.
{"series": "Asymmetric high-angle grain boundaries in Zr3Al (L12)", "what_changes": "the misorientation and the plane, drawn at random from those that fit a small cell, and not from a real film's", "about": "These values are gathered from the members' own records, and the series may have further members that aren't given here. A pair of members is compared in the methods that have both. The methods disagree on it if two put it in opposite orders, each by more than any stated margin, and it's otherwise too close to tell if one is within that margin. Signs are counted likewise. A percentage is null where the mean size is within the margin. Agreement between methods doesn't show that they're right.", "quantities": [{"quantity": "the specific resistance at 300 K, in fΩ m²", "methods_and_checks": ["Plane-wave DFT, of one flat boundary in a small repeat, which r²SCAN relaxed from learned potentials' proposals. A resistance is from the Landauer transmission, and leaves out the perfect crystals' ballistic one. We found no usable measurement of the resistance of a boundary or fault in such a compound. On elemental metals' clean boundaries this method missed its lab check, as in earlier studies, since real polycrystals resisted up to several times as much. These energies haven't been compared with measurements."], "members": [{"member": "asymmetric 33.6° boundary (-2 -13 5)/(-3 -3 2) (Σ33)", "note": "Fewer than two of the independent searches ended on a form that r²SCAN puts within 0.03 J/m² of this one, so a lower one may well exist. Atoms in the middle between the two boundaries lie up to 0.2 Å from the crystal's sites, so the junction is strained where it meets the perfect crystals, and a longer cell may give other values.", "r²SCAN": 3.03, "PBEsol": 2.94, "LAK": 3.08}, {"member": "asymmetric 43.2° boundary (5 -8 4)/(-10 -2 1) (Σ35)", "r²SCAN": 3.0, "PBEsol": 2.95, "LAK": 3.03}, {"member": "asymmetric 48.2° boundary (5 -7 1)/(-1 -1 1) (Σ15)", "r²SCAN": 2.73, "PBEsol": 2.72, "LAK": 2.73}, {"member": "asymmetric 48.9° boundary (1 -4 0)/(-10 -2 7) (Σ51)", "note": "Atoms in the middle between the two boundaries lie up to 0.2 Å from the crystal's sites, so the junction is strained where it meets the perfect crystals, and a longer cell may give other values.", "r²SCAN": 3.05, "PBEsol": 2.99, "LAK": 3.12}, {"member": "asymmetric 61.9° boundary (1 -5 5)/(-7 -1 1) (Σ17)", "note": "Atoms in the middle between the two boundaries lie up to 0.2 Å from the crystal's sites, so the junction is strained where it meets the perfect crystals, and a longer cell may give other values. In r²SCAN another form, within 0.04 J/m² of this one, resists 5% more. In r²SCAN and PBEsol: a crystal's potential in the slab strays from its bulk's by over 0.15 eV somewhere, so the slab may be too short.", "r²SCAN": 3.14, "PBEsol": 3.04, "LAK": 3.17}], "agreement": {"margin": 0.1, "all methods": {"on_each_member's_sign": {"agree": 5, "disagree": 0}, "on_each_pair's_order": {"agree": 4, "disagree": 0, "too_close_to_tell": 6}}, "PBEsol against r²SCAN": {"on_each_member's_sign": {"agree": 5, "disagree": 0}, "on_each_pair's_order": {"agree": 4, "disagree": 0, "too_close_to_tell": 6}, "mean_difference": -0.062, "mean_absolute_difference_as_percent_of_the_mean_size": 2.1, "mean_absolute_difference_in_changes_between_members_as_percent_of_their_mean_size": 25.3}, "LAK against r²SCAN": {"on_each_member's_sign": {"agree": 5, "disagree": 0}, "on_each_pair's_order": {"agree": 5, "disagree": 0, "too_close_to_tell": 5}, "mean_difference": 0.036, "mean_absolute_difference_as_percent_of_the_mean_size": 1.2, "mean_absolute_difference_in_changes_between_members_as_percent_of_their_mean_size": 18.4}}}, {"quantity": "the energy, in J/m²", "methods_and_checks": ["Plane-wave DFT, of one flat boundary in a small repeat, which r²SCAN relaxed from learned potentials' proposals. A resistance is from the Landauer transmission, and leaves out the perfect crystals' ballistic one. We found no usable measurement of the resistance of a boundary or fault in such a compound. On elemental metals' clean boundaries this method missed its lab check, as in earlier studies, since real polycrystals resisted up to several times as much. These energies haven't been compared with measurements."], "members": [{"member": "asymmetric 33.6° boundary (-2 -13 5)/(-3 -3 2) (Σ33)", "note": "Fewer than two of the independent searches ended on a form that r²SCAN puts within 0.03 J/m² of this one, so a lower one may well exist. Atoms in the middle between the two boundaries lie up to 0.2 Å from the crystal's sites, so the junction is strained where it meets the perfect crystals, and a longer cell may give other values.", "r²SCAN": 0.96, "PBEsol": 1.02, "RPBE": 0.89}, {"member": "asymmetric 43.2° boundary (5 -8 4)/(-10 -2 1) (Σ35)", "r²SCAN": 1.01, "PBEsol": 1.06, "RPBE": 0.94}, {"member": "asymmetric 48.2° boundary (5 -7 1)/(-1 -1 1) (Σ15)", "r²SCAN": 0.86, "PBEsol": 0.9, "RPBE": 0.8}, {"member": "asymmetric 48.9° boundary (1 -4 0)/(-10 -2 7) (Σ51)", "note": "Atoms in the middle between the two boundaries lie up to 0.2 Å from the crystal's sites, so the junction is strained where it meets the perfect crystals, and a longer cell may give other values.", "r²SCAN": 1.03, "PBEsol": 1.08, "RPBE": 0.95}, {"member": "asymmetric 61.9° boundary (1 -5 5)/(-7 -1 1) (Σ17)", "note": "Atoms in the middle between the two boundaries lie up to 0.2 Å from the crystal's sites, so the junction is strained where it meets the perfect crystals, and a longer cell may give other values. In r²SCAN another form, within 0.04 J/m² of this one, resists 5% more. In r²SCAN and PBEsol: a crystal's potential in the slab strays from its bulk's by over 0.15 eV somewhere, so the slab may be too short.", "r²SCAN": 0.7, "PBEsol": 0.73, "RPBE": 0.65}], "agreement": {"margin": 0.03, "all methods": {"on_each_member's_sign": {"agree": 5, "disagree": 0}, "on_each_pair's_order": {"agree": 9, "disagree": 0, "too_close_to_tell": 1}}, "PBEsol against r²SCAN": {"on_each_member's_sign": {"agree": 5, "disagree": 0}, "on_each_pair's_order": {"agree": 9, "disagree": 0, "too_close_to_tell": 1}, "mean_difference": 0.046, "mean_absolute_difference_as_percent_of_the_mean_size": 5.0, "mean_absolute_difference_in_changes_between_members_as_percent_of_their_mean_size": 8.6}, "RPBE against r²SCAN": {"on_each_member's_sign": {"agree": 5, "disagree": 0}, "on_each_pair's_order": {"agree": 9, "disagree": 0, "too_close_to_tell": 1}, "mean_difference": -0.066, "mean_absolute_difference_as_percent_of_the_mean_size": 7.2, "mean_absolute_difference_in_changes_between_members_as_percent_of_their_mean_size": 8.6}}}]}